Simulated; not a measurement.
{"formula": "Ba2CuZrS5", "space_group": "Cmc2_1", "property": "orbital make-up of the electronic states", "method": {"name": "r²SCAN+rVV10, with Löwdin's projections of the states", "program": "our DFT code", "known_error": "In our tests on 61 crystals, our DFT code and VASP agreed within 0.05 eV on a centre and 1 point on a share nine times in ten, but another choice of orbitals often changes a share by 10 to 60% of itself, and typically moves a centre by 0.1 eV, or by 0.3 for an early metal's d and 0.7 for a metal's p."}, "notes": ["Our DFT code projects the states on free atoms' orbitals, made orthogonal by Löwdin's method, and our own script averages over energy, so counts and shares are approximate.", "A shell's centre is the mean energy of the middle 80% of its filled states, over all its element's atoms, and its marks are the means around their 10% and 90% points. Its count includes its share of the bonds, so a formally empty shell has one too.", "Energies are from the Fermi level, and states are counted down to −12 eV, or −17 for Ba 5p, Zr 4d and S 3p. A shell may have gaps between its marks, so its centre is a mean and needn't be a level. Weight in a distant band can pull a mark far out, and the centre too.", "Densities of states are of both spins, and are converged to about 5%, except beside narrow peaks and in dips. Those at the Fermi level are averaged over about 0.1 eV, so beside a steep edge they take in its tail.", "The rest of the states lies in shells that aren't named, such as most elements' outer s, or in no orbital, as between the atoms. Most metals' empty p shells aren't projected on, so their neighbours' counts and shares take in part of that weight.", "The empty d shell of Ba is projected on for the shares, and not for the counts.", "The d shell of Ba is wide enough to take in part of the neighbours' states, so its weight at the Fermi level can be too high.", "These states are calculated without spin–orbit coupling, which would split Ba 5p."], "values": {"filled_shells": {"Ba 5p": {"electrons_per_atom": 6.0, "centre_eV": -12.11, "lower_mark_eV": -13.2, "upper_mark_eV": -10.8}, "Cu 3d": {"electrons_per_atom": 9.5, "centre_eV": -2.32, "lower_mark_eV": -3.7, "upper_mark_eV": -0.6}, "Zr 4d": {"electrons_per_atom": 2.6, "centre_eV": null, "lower_mark_eV": null, "upper_mark_eV": -1.6}, "S 3p": {"electrons_per_atom": 5.0, "centre_eV": -2.36, "lower_mark_eV": -4.1, "upper_mark_eV": -0.7}}, "states_at_the_fermi_level_per_eV_per_atom": 0.4, "mean_states_per_eV_per_atom_in_ranges_from_the_fermi_level": {"−1.5 to 0 eV": 0.81, "−0.3 to 0 eV": 0.45, "0 to 0.3 eV": 0.3, "0 to 1.5 eV": 0.11}, "shares_at_the_fermi_level_percent": {"S 3p": 64, "Cu 3d": 27, "Ba 5d": 3, "Zr 4d": 3, "the rest": 3}, "states_at_the_fermi_level_per_eV_per_atom_of_its_element": {"Ba 5d": 0.049, "Cu 3d": 0.98, "Zr 4d": 0.092, "S 3p": 0.46}}, "structure": {"cell": {"a": 3.931, "b": 17.693, "c": 12.56}, "sites": [["Ba", "4a", 0, 0.1195, 0], ["Ba", "4a", 0, 0.1256, 0.3666], ["Cu", "4a", 0, 0.4434, 0.2564], ["Zr", "4a", 0, 0.1979, 0.6766], ["S", "4a", 0, 0.0476, 0.6688], ["S", "4a", 0, 0.3004, 0.0407], ["S", "4a", 0, 0.3073, 0.3157], ["S", "4a", 0, 0.3385, 0.6815], ["S", "4a", 0, 0.4992, 0.4151]], "relaxed_in": "r²SCAN+rVV10", "starting_structure": "a calculated one from the Alexandria database"}, "ground_state": {"method": "r²SCAN+rVV10", "program": "our DFT code", "energy_above_hull_meV_per_atom": 67, "magnetic_order": "none"}, "notes_on_the_results": {"notes": ["Part of Zr 4d lies far down, among the s bands, which pull its lower mark down to −10.2 eV, and can pull its centre too, which comes out at −3.56 eV, so neither is given as a value.", "Within 1.5 eV of the Fermi level the density of states, per eV and atom and averaged over about 0.1 eV, is highest (1.30) at −1.35 eV. Unaveraged, it is under 0.002, as in a gap or a very light band, from about +0.52 to +0.87 eV."]}, "run_times": {"this_property": ["Our DFT code, r²SCAN+rVV10 single point with density of states, 2 runs (18 atoms, 243 k-points, 1,734-point k-mesh for the density of states): 3.7 to 3.8 min each on 16 vCPUs (AMD EPYC).", "Of these, the runs added for the analysis of the shells (methods run: r²SCAN+rVV10) used 61 vCPU-minutes.", "Of these, the runs added for the analysis of the Fermi level (methods run: r²SCAN+rVV10) used 59 vCPU-minutes.", "A calculation may also rest on runs that weren't added for it."]}}